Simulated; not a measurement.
{"formula": "MgSiN2", "space_group": "Pna2_1", "property": "core-level shift in X-ray photoemission", "of": {"line": "Si 2p", "reference": "silicon, in space group 227"}, "method": {"name": "r²SCAN without spin–orbit coupling, with a core electron taken out of one atom in a supercell of 64 atoms, and the valence electrons relaxed (ΔSCF). Our own script subtracts the reference crystal's result", "program": "VASP 6.6.1, with our DFT code and pydefect 0.10.1 for a charged supercell's images", "known_error": "In our tests on 31 lines of mostly covalent crystals with a gap and no oxygen or halogen, it missed the measured shifts by 0.3 eV on average, usually too high, and by about 0.9 in diamond, AlN and ZnS, while in ionic oxides most shifts were about 1 eV too high."}, "notes": ["The hole leaves the supercell charged. The screening part includes a correction of +0.58 eV for its periodic images, with the electrons' permittivity of 4.0 to 4.1 that our DFT code gives in r²SCAN.", "Counted from the valence band's top, as the known error's measurements of such crystals are too, a shift tells as much of that top as of the atom's charge. Counted from the Fermi level, as most spectra are, the line would lie higher by up to that top's real distance from the conduction band. The top is r²SCAN's, whose error differs between kinds of state, so a small shift between two crystals with unlike tops may be the functional's.", "The reference is counted from its valence band's top, so the shift is higher than it would be from its Fermi level, by up to its gap. The reference's hole is corrected for its periodic images, and that is subtracted with it.", "A positive shift is a higher binding energy than the reference's. The initial-state part is from the level's depth in the ground state, and the screening part is positive where the hole is screened less well than in the reference. Satellites, vibrations and surfaces are left out.", "The level's depth is from the crystal's own cell, and the screening part from two runs of the supercell with the same settings, with the hole and without. There the hole's atom is a species of its own, and the others may have softer PAW files.", "The reference was calculated at its measured structure.", "The remaining notes are on the crystal's structure and ground state.", "The gap in r²SCAN is typically 20 to 30% too narrow, by our tests."], "caution": "The crystal's structure or ground state is in some doubt; see the notes after the results.", "structure": {"cell": {"a": 5.272, "b": 6.453, "c": 4.985}, "sites": [["Mg", "4a", 0.0846, 0.1228, 0], ["Si", "4a", 0.0701, 0.6254, 0.0124], ["N", "4a", 0.0484, 0.5953, 0.3594], ["N", "4a", 0.1094, 0.1557, 0.4229]], "relaxed_in": "r²SCAN", "starting_structure": "a calculated one from the Materials Project"}, "values": {"binding_energy_from_the_valence_band_top_eV": 99.27, "binding_energy_shift_eV": 0.48, "initial_state_part_eV": -1.04, "screening_part_eV": 1.52, "counted_from": "the valence band's top", "reference_counted_from": "the valence band's top"}, "ground_state": {"method": "r²SCAN", "program": "our DFT code", "energy_above_hull_meV_per_atom": 0, "magnetic_order": "none"}, "notes_on_the_results": {"notes": ["The remaining notes are on the crystal's structure and ground state.", "Learned potentials relaxed some other structures of this formula and put them higher, and DFT didn't calculate them, so one may still be lower."]}, "run_times": {"this_property": ["Our DFT code, r²SCAN DFPT permittivity and Born charges with their ground state (16 atoms, 72 k-points, further k-points of its own for the field's response): 10 s on 16 vCPUs (AMD EPYC).", "Our DFT code, r²SCAN DFPT permittivity and Born charges with their ground state (2 atoms, 9×9×9 k-mesh, 9×9×9 k-mesh for the density and further k-points of its own for the field's response): 3 s on 4 vCPUs (AMD EPYC).", "pydefect, image-charge correction, 2 runs: 1 to 2 s each on 4 vCPUs (AMD EPYC).", "Its runs, timed or not, include those on its reference."]}}